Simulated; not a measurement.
{"series": "Core levels after adsorption of compounds of B on bare monoclinic ZrO₂(-111)", "what_changes": "the ligands", "about": "These values are gathered from the members' own records, and the series may have further members that aren't given here. A pair of members is compared in the methods that have both. The methods disagree on it if two put it in opposite orders, each by more than any stated margin, and it's otherwise too close to tell if one is within that margin. Signs are counted likewise. A percentage is null where the mean size is within the margin. Agreement between methods doesn't show that they're right.", "quantities": [{"quantity": "B 1s binding energy from the clean face's vacuum level, in eV", "methods_and_checks": ["Plane-wave PAW DFT in VASP 6.6.1, as the difference of total energies with and without a core hole, corrected on a surface for the hole's periodic images. Each functional takes the same structure, which r²SCAN+rVV10 in our DFT code relaxed, mostly from a learned potential's proposal. Each element's binding energies are tied to one measured line, so the functionals' agreement on their size shows little, and it's their changes between members that test them. The runs have a frozen core, and on our test molecules r²SCAN's 2p shifts of Al, Si, P and S were on average 6 to 7% larger than all-electron PySCF's, by up to 0.6 eV, and some metals' were off by as large a share or more. A small shift whose initial- and final-state parts nearly cancel can be off by a larger one. A member with unlike atoms of an element gives the sort that its note names. Unless the quantity names an element, that atom can be of another element from one member to the next, as the one that binds comes first. Outside metals each face has its own zero, its vacuum level, so a change of binding energy between faces includes that of their potentials, and spectra wouldn't show it as it stands. Members can differ in their site and coverage, and their own records have the known errors."], "members": [{"member": "BF3", "note": "1s of B in BF3, bonded to 3 F, and to O of the surface; its sort is unchecked against measurements", "r²SCAN": 198.98, "HSE06": 198.91, "PBEsol": 198.89}, {"member": "BCl3", "note": "1s of B in BCl3, bonded to 3 Cl, and to O of the surface; its sort is unchecked against measurements", "r²SCAN": 197.64, "HSE06": 197.63, "PBEsol": 197.66}], "agreement": {"margin": 0.1, "all methods": {"on_each_member's_sign": {"agree": 2, "disagree": 0}, "on_each_pair's_order": {"agree": 1, "disagree": 0}}, "HSE06 against r²SCAN": {"on_each_member's_sign": {"agree": 2, "disagree": 0}, "on_each_pair's_order": {"agree": 1, "disagree": 0}, "mean_difference": -0.04, "mean_absolute_difference_as_percent_of_the_mean_size": 0.0, "mean_absolute_difference_in_changes_between_members_as_percent_of_their_mean_size": 4.5}, "PBEsol against r²SCAN": {"on_each_member's_sign": {"agree": 2, "disagree": 0}, "on_each_pair's_order": {"agree": 1, "disagree": 0}, "mean_difference": -0.035, "mean_absolute_difference_as_percent_of_the_mean_size": 0.0, "mean_absolute_difference_in_changes_between_members_as_percent_of_their_mean_size": 8.2}}}, {"quantity": "shift of the named atom's line from the free molecule's, in eV", "methods_and_checks": ["Plane-wave PAW DFT in VASP 6.6.1, as the difference of total energies with and without a core hole, corrected on a surface for the hole's periodic images. Each functional takes the same structure, which r²SCAN+rVV10 in our DFT code relaxed, mostly from a learned potential's proposal. Each element's binding energies are tied to one measured line, so the functionals' agreement on their size shows little, and it's their changes between members that test them. The runs have a frozen core, and on our test molecules r²SCAN's 2p shifts of Al, Si, P and S were on average 6 to 7% larger than all-electron PySCF's, by up to 0.6 eV, and some metals' were off by as large a share or more. A small shift whose initial- and final-state parts nearly cancel can be off by a larger one. A member with unlike atoms of an element gives the sort that its note names. Unless the quantity names an element, that atom can be of another element from one member to the next, as the one that binds comes first. Outside metals each face has its own zero, its vacuum level, so a change of binding energy between faces includes that of their potentials, and spectra wouldn't show it as it stands. Members can differ in their site and coverage, and their own records have the known errors."], "members": [{"member": "BF3", "note": "1s of B in BF3, bonded to 3 F, and to O of the surface; counted from free BF3's B bonded to 3 F; its sort is unchecked against measurements", "r²SCAN": -3.93, "HSE06": -3.95, "PBEsol": -3.86}, {"member": "BCl3", "note": "1s of B in BCl3, bonded to 3 Cl, and to O of the surface; counted from free BCl3's B bonded to 3 Cl; its sort is unchecked against measurements", "r²SCAN": -2.34, "HSE06": -2.35, "PBEsol": -2.32}], "agreement": {"margin": 0.1, "all methods": {"on_each_member's_sign": {"agree": 2, "disagree": 0}, "on_each_pair's_order": {"agree": 1, "disagree": 0}}, "HSE06 against r²SCAN": {"on_each_member's_sign": {"agree": 2, "disagree": 0}, "on_each_pair's_order": {"agree": 1, "disagree": 0}, "mean_difference": -0.015, "mean_absolute_difference_as_percent_of_the_mean_size": 0.5, "mean_absolute_difference_in_changes_between_members_as_percent_of_their_mean_size": 0.6}, "PBEsol against r²SCAN": {"on_each_member's_sign": {"agree": 2, "disagree": 0}, "on_each_pair's_order": {"agree": 1, "disagree": 0}, "mean_difference": 0.045, "mean_absolute_difference_as_percent_of_the_mean_size": 1.4, "mean_absolute_difference_in_changes_between_members_as_percent_of_their_mean_size": 3.1}}}, {"quantity": "shift from the substrate's own line, of a surface atom that the species has changed, in eV", "methods_and_checks": ["Plane-wave PAW DFT in VASP 6.6.1, as the difference of total energies with and without a core hole, corrected on a surface for the hole's periodic images. Each functional takes the same structure, which r²SCAN+rVV10 in our DFT code relaxed, mostly from a learned potential's proposal. Each element's binding energies are tied to one measured line, so the functionals' agreement on their size shows little, and it's their changes between members that test them. The runs have a frozen core, and on our test molecules r²SCAN's 2p shifts of Al, Si, P and S were on average 6 to 7% larger than all-electron PySCF's, by up to 0.6 eV, and some metals' were off by as large a share or more. A small shift whose initial- and final-state parts nearly cancel can be off by a larger one. A member with unlike atoms of an element gives the sort that its note names. Unless the quantity names an element, that atom can be of another element from one member to the next, as the one that binds comes first. Outside metals each face has its own zero, its vacuum level, so a change of binding energy between faces includes that of their potentials, and spectra wouldn't show it as it stands. Members can differ in their site and coverage, and their own records have the known errors."], "members": [{"member": "BF3", "note": "3d5/2 of surface Zr bonded to 6 O, and to F of the species; its sort is unchecked against measurements", "r²SCAN": 0.2, "HSE06": 0.23, "PBEsol": 0.19}, {"member": "BCl3", "note": "3d5/2 of surface Zr bonded to 6 O, and to Cl of the species; its sort is unchecked against measurements", "r²SCAN": 0.07, "HSE06": 0.08, "PBEsol": 0.04}], "agreement": {"margin": 0.1, "all methods": {"on_each_member's_sign": {"agree": 1, "disagree": 0, "too_close_to_tell": 1}, "on_each_pair's_order": {"agree": 1, "disagree": 0}}, "HSE06 against r²SCAN": {"on_each_member's_sign": {"agree": 1, "disagree": 0, "too_close_to_tell": 1}, "on_each_pair's_order": {"agree": 1, "disagree": 0}, "mean_difference": 0.02, "mean_absolute_difference_as_percent_of_the_mean_size": 14.8, "mean_absolute_difference_in_changes_between_members_as_percent_of_their_mean_size": 15.4}, "PBEsol against r²SCAN": {"on_each_member's_sign": {"agree": 1, "disagree": 0, "too_close_to_tell": 1}, "on_each_pair's_order": {"agree": 1, "disagree": 0}, "mean_difference": -0.02, "mean_absolute_difference_as_percent_of_the_mean_size": 14.8, "mean_absolute_difference_in_changes_between_members_as_percent_of_their_mean_size": 15.4}}}]}